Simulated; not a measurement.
{"formula": "CoRhTe6", "space_group": "R-3", "property": "plasma frequency and Fermi velocity", "method": {"name": "r²SCAN", "program": "The DFT code and BoltzTraP2 26.3.1", "known_error": "In our tests on 28 metals, its plasma frequencies missed the measured ones by 13% in the median and were mostly too high, most of all in the magnets Fe and FeSn, at 1.7 and 2.6 times the measured."}, "notes": ["BoltzTraP2 interpolated the bands from 4075 irreducible k-points. The sums over the Fermi surface are at 300 K, without spin–orbit coupling. The plasma frequency is Drude's, unscreened. All electrons are taken to have one mean free path λ, which isn't calculated. Correlations that make electrons heavier are left out."], "structure": {"cell": {"a": 6.512, "c": 15.81}, "sites": [["Co", "3a", 0, 0, 0], ["Rh", "3b", 0, 0, 0.5], ["Te", "18f", 0.0112, 0.317, 0.7495]], "relaxed_in": "r²SCAN", "starting_structure": "a calculated one from the Alexandria database"}, "values": {"plasma_frequency_eV": 3.31, "rms_fermi_velocity_1e5_m_per_s": 5.14, "resistivity_times_mean_free_path_1e-16_ohm_m2": 24.8, "lowest_plasma_frequency_eV": 2.98, "highest_plasma_frequency_eV": 3.88, "resistivity_times_mean_free_path_along_best_axis_1e-16_ohm_m2": 19.1, "resistivity_times_mean_free_path_along_worst_axis_1e-16_ohm_m2": 29.1}, "ground_state": {"method": "r²SCAN", "program": "dft", "energy_above_hull_meV_per_atom": 85, "magnetic_order": "none"}, "notes_on_the_results": {"notes": ["The plasma frequency is 2.98 eV in the ab plane and 3.88 along c, with a root mean square of 3.31. On their own k-mesh, these sums have 0.38 states per eV and atom at the Fermi level.", "The resistivity times λ is 29.1 × 10⁻¹⁶ Ω m² in the ab plane and 19.1 along c, with a harmonic mean of 24.8."]}, "run_times": {"this_property": ["r²SCAN single point with band energies (8 atoms, 6×6×6 k-mesh, bands at 60 k-points): 19 s on 4 vCPUs (AMD EPYC).", "r²SCAN single point with band energies, 10 runs (8 atoms, 6×6×6 k-mesh): from 11 s (bands at 172 k-points) to 29 s (bands at 1,359 k-points) on 16 vCPUs (AMD EPYC), summing to 3.3 min.", "BoltzTraP2, band interpolation and Boltzmann transport, 4 runs (8 atoms, 5 bands): from 3 s (60 irreducible k-points) to 11 s (1,342 irreducible k-points) on 4 vCPUs (AMD EPYC), summing to 21 s.", "BoltzTraP2, band interpolation and Boltzmann transport (8 atoms, 5 bands, 4,075 irreducible k-points): 65 s on 32 vCPUs (AMD EPYC).", "Together these used 90 vCPU-minutes."]}}